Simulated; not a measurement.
{"formula": "Rb2NaCuBr5", "space_group": "Cmc2_1", "property": "a calculation that gave no result", "of": {"calculation": "magnetocrystalline anisotropy", "settings": {"functional": "r2SCAN", "self-consistent": false}}, "method": {"name": "magnetocrystalline anisotropy, for the crystal as relaxed in r²SCAN+U+rVV10 (U = 3 eV on Cu)", "program": "dft"}, "notes": ["The remaining notes are on the crystal's structure and ground state.", "In our tests on five chlorides and bromides, the gap in r²SCAN with a U was up to 1.5 eV too narrow.", "r²SCAN+U+rVV10 can choose the wrong magnetic order, or give one to a crystal that really has none."], "caution": "The crystal's structure or ground state is in some doubt; see the notes after the results.", "structure": {"cell": {"a": 4.392, "b": 19.436, "c": 13.663}, "sites": [["Rb", "4a", 0, 0.1285, 0], ["Rb", "4a", 0, 0.1308, 0.3623], ["Na", "4a", 0, 0.2105, 0.7031], ["Cu", "4a", 0, 0.4299, 0.0676], ["Br", "4a", 0, 0.0476, 0.6408], ["Br", "4a", 0, 0.3045, 0.3364], ["Br", "4a", 0, 0.3081, 0.0522], ["Br", "4a", 0, 0.357, 0.6826], ["Br", "4a", 0, 0.5024, 0.9303]], "relaxed_in": "r²SCAN+U+rVV10 (U = 3 eV on Cu)", "starting_structure": "a calculated one from the Alexandria database"}, "ground_state": {"method": "r²SCAN+U+rVV10", "program": "dft", "energy_above_hull_meV_per_atom": 58, "magnetic_order": "ferromagnetic", "kind_of_order_is_decided_in_this_method": false}, "notes_on_the_results": {"notes": ["The anisotropy is not settled, since the spins' response to spin–orbit coupling comes out unstable in second variation. Self-consistent runs, which don't need that response, weren't made. An unstable response may be the method's fault, or the calculated collinear order may be no minimum.", "The remaining notes are on the crystal's structure and ground state.", "The magnetic order is undecided, since the lowest states are too close to rank with confidence."]}, "run_times": {"this_calculation": ["r²SCAN single point with force-theorem magnetic anisotropy, stopped by an error, 3 runs (18 atoms, 24 k-points, spin-polarised): 2.1 to 3.5 min each on 16 vCPUs (Intel Xeon), summing to 8.2 min.", "r²SCAN single point (18 atoms, 24 k-points, spin-polarised): 2.1 min on 4 vCPUs (Intel Xeon).", "pymatgen, Ewald sums of magnetic dipoles: 2 s on 4 vCPUs (AMD EPYC).", "Together these used 2.3 vCPU-hours."]}}